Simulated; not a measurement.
{"formula": "SrOsCl6", "space_group": "R-3m", "property": "magnetic ordering temperature, exchange couplings and magnons", "method": {"name": "r²SCAN+rVV10 fit to collinear orders' energies, with a classical Monte Carlo", "program": "The DFT code and UppASD 6.0.2", "known_error": "On insulators in our tests, it came within a quarter of the measured ordering temperature for 8 of 17, and was mostly too high."}, "notes": ["The couplings are from the energies of collinear orders, with the relaxed crystal held. 14 runs were made, in cells of up to 32 atoms. The k-meshes have 24 to 50 points.", "The magnons are from linear spin-wave theory without anisotropy.", "The Curie–Weiss temperature is much rougher than an ordering temperature, and can have the wrong sign where couplings compete.", "A coupling's neighbours are the number of such pairs that an atom of its first site has, on average.", "With the same couplings, quantum spins S would have mean-field and Curie–Weiss temperatures (S + 1)/S times as large as these classical ones.", "The values leave out spin–orbit coupling.", "The remaining notes are on the crystal's structure and ground state.", "Without a U, the gap in r²SCAN+rVV10 of a compound with moments on an open d shell can be several times too narrow.", "With spin–orbit coupling a gap in r²SCAN+rVV10 is usually too narrow, so it needn't be nearer the real one than the gap without.", "The magnetic orders were compared without spin–orbit coupling, which is strong on Os, and can change which is lowest.", "r²SCAN+rVV10 can choose the wrong magnetic order, or give one to a crystal that really has none."], "caution": "The crystal's structure or ground state is in some doubt; see the notes after the results.", "values": {"neel_temperature_K": 41, "mean_field_temperature_K": 60, "curie_weiss_temperature_K": -84, "model_keeps_the_order": true, "magnon_bandwidth_meV": 16, "fastest_magnon_speed_km_per_s": 8.9, "slowest_magnon_speed_km_per_s": 6.5, "mean_spins_with_what_they_induce_μB": {"Os": 2.0}, "chief_couplings": [{"pair": "Os–Os", "distance_Å": 5.97, "neighbours": 6, "spins": "opposed", "J_meV": -3.0}, {"pair": "Os–Os", "distance_Å": 7.51, "neighbours": 6, "spins": "parallel", "J_meV": -0.36}, {"pair": "Os–Os", "distance_Å": 7.91, "neighbours": 2, "spins": "opposed", "J_meV": -0.28}, {"pair": "Os–Os", "distance_Å": 9.27, "neighbours": 6, "spins": "parallel", "J_meV": -0.16}]}, "structure": {"cell": {"a": 9.27, "c": 7.905}, "sites": [["Sr", "3a", 0, 0, 0], ["Os", "3b", 0, 0, 0.5], ["Cl", "18h", 0.116, 0.884, 0.6753]], "relaxed_in": "r²SCAN+rVV10", "starting_structure": "a calculated one, made by putting other elements into a structure from the Materials Project or the Crystallography Open Database and relaxing it with the learned potential PET-OMat"}, "ground_state": {"method": "r²SCAN+rVV10", "program": "dft", "energy_above_hull_meV_per_atom": 75, "magnetic_order": "antiferromagnetic"}, "notes_on_the_results": {"notes": ["They are fitted to E = −Σ J e·e over pairs of unit vectors, so a positive J favours parallel spins. There are 4 couplings, out to 9.3 Å, which take in those of longer bonds. The fit misses the energies by 0.12 meV per spin, where those energies span 19 meV per spin.", "All of one atom's couplings add up to: Os +15.4 meV. In such a sum each counts as positive where it favours this order. In the model, parallel spins lie 19 meV per spin above this order, with the structure held.", "In the model this order is stable against every small turn, so no spiral, canting or other order lies lower.", "The remaining notes are on the crystal's structure and ground state.", "The crystal's relaxation moved far from the starting structure.", "The crystal's strongest bonds, judged by their lengths, formed chains before its relaxation, and now form a three-dimensional network.", "By the formula's charges, its Os has four 5d electrons, and in an octahedron spin–orbit coupling usually leaves such an ion with no moment (J = 0). So the real crystal may well have no moments on Os, and no order of them. In our tests K₂OsBr₆ and Ba₂YIrO₆ kept their moments even with the coupling, though both are really non-magnetic (Warzanowski et al., doi:10.1103/PhysRevB.108.125120, 2023; and Hammerath et al., arXiv:1707.06027, 2017)."]}, "run_times": {"this_property": ["r²SCAN+rVV10 single point, 2 runs (16 atoms, 50 k-points, spin-polarised): 13 to 14 s each on 4 vCPUs (Intel Xeon).", "r²SCAN+rVV10 single point, 12 runs (spin-polarised): from 8 s (32 atoms, 25 k-points) to 39 s (32 atoms, 24 k-points) on 16 vCPUs (Intel Xeon), summing to 4.0 min.", "UppASD, classical Heisenberg Monte Carlo temperature scan with the model's ground state and spin waves (2 spins and 20 couplings per cell, supercells of some thousands of spins): 31 s on 16 vCPUs (AMD EPYC).", "Together these used 74 vCPU-minutes."]}}